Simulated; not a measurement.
{"formula": "Hg3CdS4", "space_group": "Pmn2_1", "property": "dielectric response", "method": {"name": "r²SCAN perturbation theory for the field, and r²SCAN+rVV10 finite displacements for the vibrations, at 0 K", "program": "dft", "known_error": "In our tests against measurements, in r²SCAN, electronic permittivities were typically 5% off (81 crystals)."}, "notes": ["The values leave out spin–orbit coupling."], "caution": "Some of these results are doubtful; see the notes after them.", "structure": {"cell": {"a": 8.323, "b": 7.209, "c": 6.791}, "sites": [["Hg", "2a", 0, 0.1672, 0], ["Hg", "4b", 0.2497, 0.3333, 0.4999], ["Cd", "2a", 0, 0.8327, 0.4997], ["S", "2a", 0, 0.1641, 0.6231], ["S", "2a", 0, 0.8332, 0.1262], ["S", "4b", 0.2486, 0.6673, 0.6229]], "relaxed_in": "r²SCAN+rVV10", "starting_structure": "a calculated one from the Alexandria database"}, "values": {"static_permittivity": null, "electronic_permittivity": null, "ionic_permittivity": null, "refractive_index": null, "principal_refractive_indices": null, "birefringence": null, "reflectance_below_the_gap": null, "electronic_polarisability_Å3_per_formula_unit": null, "static_permittivity_tensor": null, "electronic_permittivity_tensor": null, "born_charges_e": null, "infrared_active_frequencies_cm-1": null, "permittivity_that_each_adds": null, "other_optical_frequencies_cm-1": null, "highest_polar_longitudinal_frequency_cm-1": null}, "ground_state": {"method": "r²SCAN+rVV10", "program": "dft", "energy_above_hull_meV_per_atom": 36, "magnetic_order": "none"}, "notes_on_the_results": {"notes": ["The numbers that follow are only as calculated, and are too unsure to count as results. In r²SCAN+rVV10 the least direct gap is only 0.27 eV, under our limit of 0.3 eV, below which the response to a field may not be converged.", "Electronic permittivity ε∞, with the ions held: 8.81 along a, 8.76 along b and 8.54 along c, with a mean of 8.70. Well below the gap and above the vibrations, the mean gives a refractive index of 2.950, and the birefringence is 0.045. The least direct gap is only 0.27 eV in r²SCAN+rVV10, whose gaps are usually too narrow, so the electronic permittivity and the figures that grow with it may be too large. In our tests r²SCAN's ε∞ was 7% above measurement in GaAs, but 29% in Cu₂O, whose band edge has d states.", "Born charges in e, as means over directions: Hg1 +2.73, Hg2 +2.72, Cd +2.29, S1 −2.63, S2 −2.66, S3 −2.59. For a shift and a field along c they are +2.78, +2.77, +2.34, −2.69, −2.59 and −2.69.", "Static permittivity, with the ions free and the cell held: 16.8 along a, 16.4 along b and 17.4 along c, with a mean of 16.9. Of the 8.17 that the ions add to the mean permittivity, 2.37 comes from the vibration at 185 cm⁻¹ (kinetic energy 82% S and 11% Cd), 2.10 from that at 192 cm⁻¹ (83% S) and 2.07 from that at 192 cm⁻¹ (83% S). The lowest vibration that adds 0.1 or more is at 21 cm⁻¹ (86% Hg), and adds 0.18. The polar vibrations' mean frequency, weighted by what each adds and taken over inverse squares, is 81 cm⁻¹.", "Optical vibrations at Γ, without the longitudinal shift, run from 19 to 294 cm⁻¹, and number 45. The lowest optical vibration's kinetic energy is 91% Hg, and the highest one's 95% S. With the field that a long polar wave brings, the highest frequency in any direction is 294 cm⁻¹.", "The lowest frequency is too near zero to tell whether the crystal would distort, since for such a vibration a real one under 20 cm⁻¹ can't be told from an imaginary one.", "The remaining notes are on the crystal's structure and ground state.", "In r²SCAN+rVV10, a gap as narrow as this crystal's is often half the real one, or less."]}, "run_times": {"this_property": ["r²SCAN+rVV10 finite-difference Γ-point phonons with their ground state (16 atoms, 96 k-points): 5.2 min on 16 vCPUs (AMD EPYC).", "r²SCAN DFPT permittivity and Born charges with their ground state (16 atoms, 96 k-points, further k-points of its own for the field's response): 3.8 min on 16 vCPUs (AMD EPYC).", "Together these used 2.4 vCPU-hours."]}}